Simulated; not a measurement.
{"formula": "ZrVCl6", "space_group": "P-31c", "property": "altermagnetism and spin splitting", "method": {"name": "r²SCAN+U+rVV10 (U = 1 eV on V)", "program": "dft", "known_error": "Its classing of a given order agreed with a second analysis for all 137 antiferromagnets in our tests, so it is as sure as the calculated order and structure."}, "notes": ["These values belong to the calculated collinear order, which may well not be the real one, and another order would have others.", "In the calculated order, spins are opposed in all of the V–V pairs at 5.87 Å and in none at 6.23 Å. The real crystal's pattern can be another.", "The remaining notes are on the crystal's structure and ground state.", "In our tests on five chlorides and bromides, the gap in r²SCAN with a U was up to 1.5 eV too narrow.", "r²SCAN+U+rVV10 can choose the wrong magnetic order, or give one to a crystal that really has none."], "caution": "The crystal's structure or ground state is in some doubt; see the notes after the results.", "values": {"is_altermagnet": false, "largest_spin_moment_within_a_sphere_μB": 2.45}, "structure": {"cell": {"a": 6.227, "c": 11.737}, "sites": [["Zr", "2c", "1/3", "2/3", 0.25], ["V", "2a", 0, 0, 0.25], ["Cl", "12i", 0.0141, 0.3343, 0.1289]], "relaxed_in": "r²SCAN+U+rVV10 (U = 1 eV on V)", "starting_structure": "a calculated one, made by putting other elements into a structure from the Materials Project or the Crystallography Open Database and relaxing it with the learned potential PET-OMat"}, "ground_state": {"method": "r²SCAN+U+rVV10", "program": "dft", "energy_above_hull_meV_per_atom": 0, "magnetic_order": "antiferromagnetic", "kind_of_order_is_decided_in_this_method": false}, "notes_on_the_results": {"notes": ["It isn't an altermagnet, since an inversion takes one spin's atoms to the other's, which makes the two spins' bands the same at every k-point. None of the orders that were searched is one.", "The remaining notes are on the crystal's structure and ground state.", "The magnetic order is undecided, since the lowest states are too close to rank with confidence.", "The gap depends on the order: in r²SCAN+U+rVV10 and on the same k-points, another state, with a net moment of 3.0 μB per formula unit, has a gap that is 0.07 eV narrower."]}}